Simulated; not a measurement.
{"formula": "Ba4CaZn5", "space_group": "P4/mmm", "property": "Bader charges", "method": {"name": "r²SCAN, with Bader's analysis of the density", "program": "our DFT code", "known_error": "In our tests on over 100 crystals, our DFT code's and VASP's mean charges of an element differed by 0.01 e in the median, and by about 0.3 e at most, in perchlorates, where our DFT code's match a calculation with all the electrons."}, "notes": ["Sites are numbered by element in the order of the structure's list, and are given only where an element's atoms differ by 0.05 e or more.", "A Bader charge is not an oxidation state: in a salt it's usually smaller, and in an alloy it also counts how the atoms share the space.", "Our own script averages the atoms' charges, and gives any maximum of the density on a bond between two like atoms of a non-metal or metalloid to those atoms.", "Electrons between the atoms, as in an electride, count as an atom's unless the density has a maximum there."], "values": {"mean_charges_e": {"Ba": 1.03, "Ca": 1.29, "Zn": -1.08}, "charges_of_unlike_sites_e": {"Zn1": -1.05, "Zn2": -1.14, "Zn3": -1.05}, "mean_basin_volumes_Å3": {"Ba": 31.2, "Ca": 16.0, "Zn": 35.5}}, "structure": {"cell": {"a": 4.013, "c": 19.788}, "sites": [["Ba", "2g", 0, 0, 0.1871], ["Ba", "2g", 0, 0, 0.3958], ["Ca", "1a", 0, 0, 0], ["Zn", "1d", 0.5, 0.5, 0.5], ["Zn", "2h", 0.5, 0.5, 0.0717], ["Zn", "2h", 0.5, 0.5, 0.2916]], "relaxed_in": "r²SCAN", "starting_structure": "a calculated one from the Alexandria database"}, "ground_state": {"method": "r²SCAN", "program": "our DFT code", "energy_above_hull_meV_per_atom": 52, "magnetic_order": "none"}, "run_times": {"this_property": ["Our DFT code, r²SCAN single point with Bader charges (10 atoms, 288 k-points): 34 s on 4 vCPUs (AMD EPYC)."]}}